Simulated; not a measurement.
{"formula": "SrMgPt2Sn", "space_group": "I-4m2", "property": "Mössbauer parameters", "of": {"nucleus": "119Sn"}, "method": {"name": "r²SCAN", "program": "dft", "known_error": "In our tests its isomer shifts missed 27 measured ones by 0.12 mm/s on average, and its splittings were typically a quarter off, and too large for tin(II)."}, "notes": ["The parameters are for atoms at rest. Velocities are for the γ ray of 23.87 keV. The splitting has the sign of eQVzz, for the excited level's tabulated quadrupole moment Q of −132 mb (Stone, IAEA, INDC(NDS)-0833, 2021).", "The isomer shift is against CaSnO₃ or SnO₂, from the density at the nucleus by a straight line that is fitted to the measured shifts of 27 sites. How well it ranks similar crystals hasn't been tested.", "Spin–orbit coupling is left out, which can move the gradients at and beside Pt and Sn. In our tests it moved some heavy elements' by next to nothing, and Bi's in Bi₂Se₃ by over half."], "values": {"sites": {"Sn": {"isomer_shift_mm_per_s": 1.69, "quadrupole_splitting_mm_per_s": null}}}, "structure": {"cell": {"a": 4.36, "c": 11.678}, "sites": [["Sr", "2a", 0, 0, 0], ["Mg", "2c", 0, 0.5, 0.25], ["Pt", "4e", 0, 0, 0.3867], ["Sn", "2d", 0, 0.5, 0.75]], "relaxed_in": "r²SCAN", "starting_structure": "a calculated one from the Alexandria database"}, "ground_state": {"method": "r²SCAN", "program": "dft", "energy_above_hull_meV_per_atom": 48, "magnetic_order": "none"}, "notes_on_the_results": {"notes": ["At Sn the calculation gives a quadrupole splitting of 0.00 mm/s, from Vzz = −0.033 along c and η = 0 (a coarser mesh of k-points changes it by 0.01 mm/s), with Vzz in 10²¹ V/m². The mesh changes the quadrupole splitting by more than its size, so it isn't given as a value.", "By Löwdin's projections, Sn's valence shell holds 1.47 s and 3.06 p electrons, of which the p orbital along the axis of Vzz holds 0.97 electrons, and the two across it 1.04 each on average. These counts move charge from anions to cations, so they compare only between sites with like neighbours, and to about 0.03 electron. In our tests an imbalance of under 0.2 electron followed the gradient poorly. In a few test crystals an s electron was worth about +3.6 mm/s of shift, and a p electron −0.4."]}, "run_times": {"this_property": ["r²SCAN single point with electric field gradients (5 atoms, 4,000 k-points): 15 s on 16 vCPUs (AMD EPYC).", "r²SCAN single point with electric field gradients (5 atoms, 1,728 k-points): 29 s on 4 vCPUs (AMD EPYC).", "r²SCAN single point (5 atoms, 864 k-points): 24 s on 4 vCPUs (AMD EPYC).", "Together these used 7.5 vCPU-minutes."]}}